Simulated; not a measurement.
{"formula": "Cu3O2(BO3)", "space_group": "P2_1/c", "property": "dielectric response", "method": {"name": "PBEsol+U (U = 7 eV on Cu) perturbation theory, at 0 K, in its magnetic order", "program": "dft", "known_error": "In our tests of PBEsol on magnetic insulators, nearly all with a U, the electronic permittivity was typically 17% above the measured one (17 crystals, whose mean errors ran from 5 to 40%), and the static one typically 15% off, mostly too high, and at worst by about 43% (19, many measured at room temperature)."}, "notes": ["The indices and the reflectance, at normal incidence, hold well below the gap and above the vibrations, and the polarisability is by Clausius and Mossotti's relation. A single permittivity is a mean over directions, and the single index and the reflectance follow from the mean electronic permittivity. The principal indices are listed lowest first, and the birefringence is their spread.", "Tensors have x along a and y in the plane of a and b, and a Born tensor is that of the atom at its site's listed position, with a row for each direction of the field. An element's sites are numbered in the structure's order.", "The listed frequencies are harmonic, at Γ and transverse, with each degenerate set given once. Stability away from Γ wasn't calculated.", "The remaining notes are on the crystal's structure and ground state.", "r²SCAN can choose the wrong magnetic order, or give one to a crystal that really has none."], "caution": "Some of these results are doubtful; see the notes after them.", "values": {"static_permittivity": 13.7, "electronic_permittivity": 10.2, "ionic_permittivity": 3.49, "refractive_index": 3.19, "principal_refractive_indices": [2.333, 3.317, 3.756], "birefringence": 1.423, "reflectance_below_the_gap": 0.273, "electronic_polarisability_Å3_per_formula_unit": 16.2, "static_permittivity_tensor": [[12.1, 0, 3.9], [0, 13.7, 0], [3.9, 0, 15.2]], "electronic_permittivity_tensor": [[8.07, 0, 3.98], [0, 11.0, 0], [3.98, 0, 11.5]], "born_charges_e": [{"site": "Cu1", "mean": 2.38, "tensor": [[1.83, 0.53, 1.0], [0.31, 1.81, 0.91], [1.03, 1.13, 3.5]]}, {"site": "Cu2", "mean": 1.88, "tensor": [[1.58, -0.12, 0.13], [0.14, 2.09, -0.22], [-0.82, -0.11, 1.97]]}, {"site": "Cu3", "mean": 2.14, "tensor": [[1.87, 0.48, 0.66], [0.13, 2.03, 0.67], [0.58, 0.62, 2.51]]}, {"site": "Cu4", "mean": 1.55, "tensor": [[1.81, -0.32, 0.03], [0.12, 1.36, -0.13], [0.61, -0.3, 1.48]]}, {"site": "B", "mean": 2.37, "tensor": [[0.44, -0.19, -0.05], [0.27, 3.87, -0.24], [-0.37, -0.22, 2.78]]}, {"site": "O1", "mean": -1.27, "tensor": [[-1.36, -0.25, -0.66], [-0.21, -0.64, 0.24], [-0.21, 0.3, -1.82]]}, {"site": "O2", "mean": -1.68, "tensor": [[-1.5, 0.06, -0.56], [0.09, -1.46, 0.36], [-0.89, 0.29, -2.09]]}, {"site": "O3", "mean": -1.69, "tensor": [[-0.87, 0.09, 0.27], [-0.36, -2.81, 0.53], [0.14, 0.51, -1.4]]}, {"site": "O4", "mean": -1.7, "tensor": [[-0.9, 0.36, 0.01], [0.09, -2.7, -0.45], [-0.06, -0.04, -1.5]]}, {"site": "O5", "mean": -1.83, "tensor": [[-1.21, 0.14, -0.26], [0.24, -1.59, -0.17], [0.09, -0.01, -2.7]]}], "infrared_active_frequencies_cm-1": [58, 64, 81, 106, 108, 110, 113, 127, 130, 147, 159, 165, 178, 180, 185, 199, 212, 213, 220, 234, 239, 241, 262, 265, 272, 293, 299, 348, 348, 357, 366, 388, 417, 426, 435, 438, 479, 507, 520, 536, 558, 590, 592, 608, 622, 625, 629, 646, 660, 665, 669, 931, 940, 1181, 1207, 1276, 1299], "permittivity_that_each_adds": [0.01, 0.0, 0.02, 0.0, 0.27, 0.01, 0.01, 0.02, 0.13, 0.01, 0.0, 0.03, 0.0, 0.05, 0.28, 0.15, 0.05, 0.12, 0.0, 0.07, 0.02, 0.0, 0.06, 0.13, 0.19, 0.05, 0.01, 0.12, 0.01, 0.0, 0.03, 0.13, 0.06, 0.08, 0.01, 0.17, 0.06, 0.04, 0.01, 0.03, 0.01, 0.21, 0.02, 0.0, 0.07, 0.06, 0.06, 0.0, 0.02, 0.05, 0.07, 0.0, 0.0, 0.29, 0.01, 0.13, 0.0], "other_optical_frequencies_cm-1": [65, 87, 94, 105, 133, 137, 158, 163, 174, 180, 184, 199, 214, 220, 242, 251, 254, 286, 298, 298, 329, 337, 349, 355, 374, 398, 408, 472, 475, 509, 522, 531, 583, 596, 609, 619, 623, 627, 642, 647, 648, 673, 929, 936, 1187, 1227, 1291, 1302], "highest_polar_longitudinal_frequency_cm-1": 1305}, "structure": {"cell": {"a": 3.238, "b": 11.666, "c": 9.705, "beta": 101.54}, "sites": [["Cu", "2a", 0, 0, 0], ["Cu", "2d", 0.5, 0, 0.5], ["Cu", "4e", -0.0069, 0.2192, 0.4934], ["Cu", "4e", 0.509, 0.6157, 0.262], ["B", "4e", 0.4797, 0.6371, 0.7442], ["O", "4e", -0.1156, 0.0767, 0.3947], ["O", "4e", 0.0459, 0.1439, 0.0909], ["O", "4e", 0.475, 0.7388, 0.6716], ["O", "4e", 0.4325, 0.537, 0.6669], ["O", "4e", 0.4712, 0.1385, 0.6131]], "relaxed_in": "r²SCAN", "starting_structure": "a calculated one from the Materials Project"}, "ground_state": {"method": "r²SCAN", "program": "dft", "energy_above_hull_meV_per_atom": 28, "magnetic_order": "antiferromagnetic"}, "notes_on_the_results": {"notes": ["In r²SCAN the gap is under 0.3 eV, so the crystal was relaxed again in PBEsol+U, with a U of 7 eV on Cu. These results are for that crystal, and the structure that is given is the one from which it began. The new cell is 0.3% larger, and its gap on the k-mesh is 0.29 eV.", "The k-mesh may be coarse for the vibrations. It wasn't refined further, since a small error in their forces would change the static permittivity by under 4%.", "The least direct gap is only 0.36 eV in PBEsol+U, whose gaps are usually too narrow, so the electronic permittivity and the figures that grow with it may be too large. In our tests r²SCAN's ε∞ was 7% above measurement in GaAs, but 29% in Cu₂O, whose band edge has d states.", "Of the 3.49 that the ions add to the mean permittivity, 0.29 comes from the vibration at 1181 cm⁻¹ (kinetic energy 73% B and 26% O). The lowest vibration that adds 0.1 or more is at 108 cm⁻¹ (86% Cu and 12% O), and adds 0.27. The polar vibrations' mean frequency, weighted by what each adds and taken over inverse squares, is 227 cm⁻¹. That leaves out those under 108 cm⁻¹, which together add only 0.03.", "The lowest optical vibration's kinetic energy is 75% Cu and 24% O, and the highest one's 72% B and 28% O.", "With so narrow a gap the electronic permittivity can be far off.", "The structure's symmetry forbids piezoelectricity.", "A separate calculation in HSE06, on the structure that is given, gave a mean electronic permittivity of 6.68. HSE06 was usually the nearer to measurement in our tests on magnets, so this record's electronic permittivity and indices may be too high by more than its known error says. But with so narrow a gap HSE06's can be far off too.", "The remaining notes are on the crystal's structure and ground state.", "The crystal's relaxation moved far from the starting structure.", "Without a U, the gap in r²SCAN of a compound with moments on an open d shell can be several times too narrow."]}, "run_times": {"this_property": ["PBEsol+U single point, 4 runs (36 atoms, spin-polarised): from 12 s (24 k-points) to 49 s (128 k-points) on 16 vCPUs (AMD EPYC), summing to 1.9 min.", "PBEsol+U search for the lowest filling of the orbitals (36 atoms, 10 k-points, spin-polarised, light settings): 4.9 min on 4 vCPUs (AMD EPYC).", "PBEsol+U relaxation (36 atoms, 56 k-points, spin-polarised, 7 steps): 69 s on 16 vCPUs (AMD EPYC).", "PBEsol+U single point with band energies, 4 runs (36 atoms, 108 k-points, spin-polarised): from 42 s (bands at 17 k-points) to 1.7 min (bands at 193 k-points) on 16 vCPUs (AMD EPYC), summing to 4.8 min.", "PBEsol+U DFPT Γ-point phonons, permittivity and Born charges with their ground state (36 atoms, 108 k-points, further k-points of its own for the field's response, spin-polarised): 66 min on 16 vCPUs (AMD EPYC).", "Together these used 20 vCPU-hours."]}}